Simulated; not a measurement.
{"material": "amorphous Sb₂₄As₁₈Se₅₈", "nominal_atomic_percent": {"As": 18.0, "Sb": 24.0, "Se": 58.0}, "how_its_cells_were_made": "A learned potential (a NEP) cooled 6 melts of about 100 atoms (starting temperature 1200 K) at 0.7 K/ps, under 0.3 GPa, and another, PET-MAD, annealed them. VASP, in r²SCAN+rVV10 without spin, then relaxed each glass's atoms and volume at 0 K. The melts were cooled under a load, which was chosen to bring six trial glasses near their measured densities. So fast a quench leaves more disorder than a real glass has, and the composition may really crystallise or unmix.", "cell": "Number 6 of 6. One cell's values scatter about the glass's.", "atoms_in_the_cell": {"As": 18, "Sb": 24, "Se": 58}, "structure": {"method": "A learned potential's quench, last relaxed in r²SCAN+rVV10 by our DFT code.", "cubic_cell_side_angstrom": 14.36, "positions_angstrom": {"As": [[10.07, 12.02, 8.78], [10.91, 8.17, 9.44], [8.16, 6.38, 11.75], [10.09, 12.25, 1.44], [13.85, 3.15, 14.29], [0.42, 13.31, 13.53], [9.84, 0.56, 9.08], [12.6, 5.78, 6.31], [0.7, 1.74, 11.54], [0.82, 0.48, 6.31], [4.34, 2.68, 2.56], [6.0, 5.2, 5.52], [6.28, 10.17, 4.68], [8.21, 2.36, 8.44], [11.4, 13.4, 13.99], [3.75, 1.98, 4.94], [13.29, 8.51, 10.91], [2.77, 1.8, 12.98]], "Sb": [[11.41, 6.4, 14.01], [4.55, 9.44, 13.4], [4.32, 12.15, 10.49], [7.87, 7.24, 2.54], [12.43, 2.61, 3.19], [2.89, 9.6, 3.39], [5.25, 8.14, 7.82], [5.86, 3.88, 13.61], [9.33, 2.33, 12.6], [0.12, 11.37, 5.86], [10.16, 9.43, 5.8], [5.42, 14.01, 7.26], [7.66, 11.64, 12.73], [6.29, 1.65, 10.33], [3.79, 6.29, 1.24], [13.21, 10.27, 0.32], [1.39, 8.19, 8.26], [12.8, 13.95, 10.65], [1.34, 4.75, 4.28], [13.01, 8.08, 3.17], [1.3, 5.56, 11.17], [8.84, 1.49, 2.24], [9.11, 6.12, 8.07], [4.27, 13.12, 3.69]], "Se": [[13.55, 3.57, 5.47], [13.6, 7.87, 13.32], [10.73, 4.34, 7.18], [4.37, 9.57, 10.79], [2.89, 6.24, 9.05], [8.3, 9.74, 3.35], [9.49, 14.3, 11.43], [1.68, 1.09, 4.06], [6.57, 12.7, 9.28], [6.36, 3.89, 2.58], [13.52, 6.38, 9.83], [3.31, 9.87, 7.49], [9.89, 11.98, 6.39], [11.38, 6.47, 4.38], [1.88, 3.67, 14.25], [4.51, 7.1, 5.6], [1.94, 8.14, 1.41], [7.1, 1.57, 13.67], [12.47, 11.89, 9.04], [11.61, 11.14, 12.86], [10.24, 13.83, 3.23], [7.12, 9.24, 13.54], [7.06, 9.85, 6.92], [8.1, 6.2, 4.93], [9.95, 7.89, 12.41], [12.18, 8.77, 7.52], [1.0, 14.21, 10.07], [6.69, 5.08, 7.86], [10.73, 1.85, 0.4], [2.09, 12.89, 6.86], [12.07, 10.31, 4.21], [13.08, 4.35, 12.43], [5.61, 4.08, 11.02], [11.98, 1.59, 9.14], [2.43, 14.26, 0.05], [13.25, 13.65, 5.5], [0.9, 11.29, 3.37], [6.72, 12.53, 4.5], [2.94, 3.88, 6.17], [0.76, 7.05, 5.21], [4.29, 6.78, 13.09], [7.89, 12.83, 0.68], [4.33, 1.53, 8.66], [5.32, 0.51, 2.06], [5.4, 8.05, 2.23], [9.25, 9.78, 9.61], [10.03, 3.2, 3.83], [1.16, 9.36, 10.66], [5.22, 12.59, 12.9], [1.19, 11.05, 13.72], [8.16, 5.17, 13.85], [7.55, 1.02, 6.58], [13.3, 13.29, 1.13], [1.48, 3.31, 9.92], [13.29, 4.68, 1.79], [9.46, 4.89, 10.36], [10.88, 8.26, 1.48], [4.17, 11.32, 1.86]]}}, "density": {"method": "The volume that VASP's r²SCAN+rVV10 gave after the learned potential's quench.", "known_error": "It was about 4% under the measured density in 32 chalcogenide glasses and films.", "g_per_cm3": 4.96}, "thermal_conductivity": {"method": "Calculated by the harmonic theory of Allen and Feldman, in r²SCAN+rVV10 without spin, by our plane-wave PAW DFT code. That relaxed the cell's atoms again at its volume, to 0.003 eV/Å, and found its force constants by perturbation theory, at 300 eV and Γ. They were interpolated to 4×4×4 wavevectors, with the long-ranged forces of the Born charges. A mode's diffusivity sums its couplings to the others by the heat flux, and we gave that sum's delta function a Gaussian's standard deviation of 0.34 meV, which is four spacings of the lower half of the modes. The modes have Bose–Einstein statistics, and the structure is frozen at every temperature. Anharmonicity, the long free paths of sound waves, any electrons' heat and a film's interfaces are left out.", "known_error": "It usually reads low, and it failed its check on changes. For about 35 chalcogenide glasses and films at room temperature, it gave a median of about 0.75 of the measured value, and 0.6 to 1.15 for eight in ten. Most bulk selenides read about 0.7, as did Ge₂Sb₂Te₅, the best-measured film, while one laboratory's films and two Te-rich glasses mostly read high. It followed the changes among bulk Ge–Ga–Se glasses, but among like tellurides it did worse than assuming none. Other temperatures are unchecked, and many such glasses soften or crystallise below 600 K.", "cautions": ["Some of these results are doubtful; see the notes after them."], "at_300_k_w_per_m_k": 0.165, "along_x_y_and_z_at_300_k_w_per_m_k": [0.159, 0.177, 0.16], "by_temperature_w_per_m_k": {"100 K": 0.15, "150 K": 0.159, "200 K": 0.162, "250 K": 0.164, "300 K": 0.165, "400 K": 0.166, "500 K": 0.167, "600 K": 0.167}, "notes_on_the_results": {"cautions": ["In this cell, some interpolated modes away from Γ are imaginary, and are left out."]}}, "dielectric_response": {"method": "Perturbation theory in r²SCAN+rVV10 by our DFT code, on one shifted k-point, with the ions' part from the harmonic modes at Γ. One soft mode can dominate that part in a cell.", "known_error": "These weren't checked against measurements, and defect levels in a quenched cell's gap can inflate them. In 99 chalcogenide cells the electronic constant was a median 6% above that of a method in VASP, and the static one 9%. In this cell, the program warned that the k-points may be too few for this response.", "electronic_dielectric_constant": 10.7, "static_dielectric_constant": 23.9, "mean_born_charges_e": {"As": 1.63, "Sb": 3.0, "Se": -1.75}}, "run_times": ["r²SCAN+rVV10 relaxation, perturbation theory with a field and Allen–Feldman sums in our DFT code (100 atoms): 1,052 s on 16 vCPUs (AMD EPYC)."]}